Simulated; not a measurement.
{"material": "amorphous B₅₅Zr₂₁Si₁₈Al₆ oxynitride with 39% N", "family": "silicate glasses and oxynitrides", "design": {"base": "B", "second": "Al", "second_percent": 6, "third": "Si", "third_percent": 18, "fourth": "Zr", "fourth_percent": 21, "nitrogen": 39}, "nominal_atomic_percent": {"Al": 2.48, "B": 22.74, "N": 22.87, "O": 35.78, "Si": 7.44, "Zr": 8.68}, "method": "One cell of this glass, which learned potentials quenched from the melt and DFT then relaxed. One cell's values scatter about the glass's. Springs kept the hot anions from pairing. So fast a quench leaves more disorder than a real glass has, and the composition may really crystallise or unmix. VASP then calculated the cells in r²SCAN+rVV10 at one k-point, without spin. A cell counts as relaxed if no force is over 0.15 eV/Å. A learned potential proposes how the ions follow a strain or a field, and directions in which it slides are pinned. That can leave one cell's modulus a fifth too high. The moduli are Voigt's averages, an upper bound. Neighbours are counted within 1.32 times the cation's usual distance to its three nearest anions, and their means are over the cations. The mean bond length averages each kind of bond's median. The formation energy is from the elements' crystals and molecules, whose runs had their own cutoff and k-meshes, with no correction. The electrons' responses are plain r²SCAN's. The spectrum is of independent electrons on a finer mesh, with the empty bands raised by HSE06's shift. Tauc's line is fitted where α is 30,000 to 200,000 per cm, and no gap is given where it ends well below the cells' lowest transitions. The index is at 633 nm, from ε∞ in a finite field, with that spectrum's dispersion.", "check_against_measurements": {"summary": "Against measurements on dense films and bulk glasses of oxides and oxynitrides, this method's mean error, and its root-mean-square error in a change, were: density 1% low and 5% (45 cases); Young's modulus 18% low and 21% (29 cases); index 1% high and 3% (34 cases); dielectric constant κ 3% low and 37% (76 cases); Tauc gap 13% low and 23% (31 cases, and 1 with no value). Over amorphous materials of all sorts, they were 1% high and 2% for 50 bond lengths, and 1% high and 13% for 53 coordination numbers. No formation energy or thermal conductivity was compared.", "properties": {"density": {"bar": "met", "least_change_taken_as_resolved": "12%"}, "Young's modulus": {"bar": "missed, with an error in a change of 21% (23% among films), against a bar of 11% and 64% for predicting no change", "least_change_taken_as_resolved": "26%"}, "refractive index": {"bar": "missed, with an error in a change of 4.1% among films, against a bar of 3.5% and 19% for predicting no change", "least_change_taken_as_resolved": "7%"}, "dielectric constant κ": {"bar": "missed, with an error in a change of 37% (45% among films), against a bar of 15% and 90% for predicting no change", "least_change_taken_as_resolved": "57%"}, "Tauc gap": {"bar": "missed, with an error in a change of 23%, against a bar of 9% and 39% for predicting no change", "least_change_taken_as_resolved": "26%"}, "mean bond length": {"bar": "missed, with an error in a change of 2.7% among films, against a bar of 2% and 22% for predicting no change", "least_change_taken_as_resolved": "4%"}, "mean coordination number": {"bar": "missed, with an error in a change of 13% (15% among films), against a bar of 10% and 69% for predicting no change", "least_change_taken_as_resolved": "17%"}}}, "atoms_in_the_cell": {"Al": 3, "B": 22, "N": 23, "O": 35, "Si": 7, "Zr": 9}, "density_g_per_cm3": 3.335, "youngs_modulus_gpa": 123.823, "mean_coordination": 4.024, "mean_bond_length_angstrom": 1.768, "formation_energy_ev_per_atom": -2.165, "bulk_modulus_gpa": 93.662, "shear_modulus_gpa": 48.381, "failures": [], "structure_from_the_learned_potential": {"cubic_cell_side_angstrom": 10.335, "positions_angstrom": {"Al": [[0.5, 5.371, 2.049], [6.978, 9.584, 7.025], [4.323, 5.134, 5.218]], "B": [[6.683, 4.886, 3.396], [10.03, 1.409, 0.419], [0.35, 3.817, 5.972], [8.145, 1.772, 2.216], [2.096, 3.803, 3.888], [5.725, 2.328, 2.48], [4.347, 0.5, 1.446], [5.653, 9.507, 4.787], [6.86, 2.957, 6.836], [0.358, 9.455, 4.648], [1.161, 9.905, 2.382], [8.265, 3.572, 4.883], [2.012, 0.753, 0.944], [3.813, 0.057, 8.09], [3.859, 3.587, 9.878], [10.189, 2.32, 7.794], [4.923, 2.18, 8.074], [5.263, 7.085, 4.476], [9.533, 0.409, 6.295], [7.952, 4.932, 1.216], [2.259, 8.663, 8.783], [8.968, 0.286, 8.748]], "N": [[5.74, 8.334, 3.968], [1.806, 0.879, 2.554], [0.935, 2.914, 6.961], [7.419, 2.638, 5.575], [8.233, 10.274, 5.889], [7.962, 9.659, 8.562], [8.663, 6.996, 9.28], [2.922, 4.934, 4.054], [4.182, 7.002, 5.44], [8.483, 1.465, 3.538], [5.02, 9.592, 1.289], [0.175, 9.281, 3.17], [9.761, 0.924, 7.659], [5.641, 5.725, 4.051], [6.947, 4.303, 7.425], [4.957, 3.273, 8.985], [3.32, 8.139, 9.684], [2.322, 2.516, 4.521], [0.288, 0.476, 5.268], [2.728, 9.509, 7.686], [4.523, 1.499, 2.54], [0.317, 7.209, 1.02], [3.756, 1.406, 7.746]], "O": [[5.72, 3.576, 3.101], [9.266, 4.82, 1.446], [4.121, 3.661, 0.865], [0.93, 8.28, 8.927], [8.282, 7.987, 2.279], [0.696, 8.4, 5.399], [1.543, 9.57, 1.094], [9.433, 1.993, 1.551], [3.273, 0.237, 4.809], [9.684, 3.369, 5.095], [1.039, 1.49, 0.229], [7.895, 4.544, 4.062], [5.407, 9.424, 6.146], [2.239, 5.579, 1.517], [0.359, 5.656, 8.992], [2.666, 3.971, 9.36], [7.396, 4.515, 0.043], [6.104, 1.91, 7.364], [9.173, 0.691, 10.037], [4.565, 6.812, 1.55], [4.237, 4.254, 6.69], [0.129, 6.532, 3.43], [6.993, 5.496, 2.099], [0.791, 5.086, 5.929], [6.239, 8.029, 10.111], [4.912, 6.05, 8.409], [3.338, 0.822, 0.518], [6.14, 0.383, 4.334], [0.979, 3.837, 3.02], [2.462, 6.633, 7.11], [9.497, 3.17, 8.594], [6.88, 1.968, 1.751], [4.985, 9.837, 8.7], [6.611, 7.846, 7.566], [2.581, 7.854, 3.288]], "Si": [[10.311, 7.154, 9.665], [5.321, 4.582, 7.938], [3.168, 1.31, 3.601], [7.516, 1.06, 4.854], [7.471, 8.104, 8.96], [9.87, 7.769, 2.471], [4.801, 8.936, 10.071]], "Zr": [[4.36, 7.724, 7.344], [1.927, 6.879, 4.919], [4.147, 5.007, 2.26], [2.224, 1.108, 6.322], [6.294, 7.877, 2.048], [8.46, 4.864, 8.809], [0.179, 1.935, 3.561], [1.853, 4.899, 7.857], [2.55, 7.584, 1.337]]}}, "structure_relaxed_by_dft": {"cubic_cell_side_angstrom": 10.337, "positions_angstrom": {"Al": [[0.489, 5.373, 2.044], [6.978, 9.543, 7.013], [4.346, 5.155, 5.199]], "B": [[6.665, 4.908, 3.387], [10.023, 1.412, 0.406], [0.358, 3.809, 5.969], [8.148, 1.783, 2.217], [2.09, 3.824, 3.889], [5.719, 2.36, 2.48], [4.356, 0.515, 1.443], [5.605, 9.552, 4.791], [6.891, 2.936, 6.845], [0.356, 9.453, 4.655], [1.174, 9.913, 2.385], [8.268, 3.591, 4.888], [2.017, 0.764, 0.928], [3.811, 0.05, 8.077], [3.869, 3.562, 9.87], [10.191, 2.299, 7.816], [4.95, 2.155, 8.075], [5.244, 7.145, 4.46], [9.531, 0.391, 6.302], [7.95, 4.929, 1.202], [2.252, 8.667, 8.786], [8.945, 0.275, 8.752]], "N": [[5.69, 8.403, 3.94], [1.815, 0.886, 2.545], [0.91, 2.904, 6.964], [7.455, 2.635, 5.588], [8.239, 10.243, 5.872], [7.957, 9.638, 8.554], [8.661, 6.976, 9.298], [2.932, 4.942, 4.048], [4.187, 7.018, 5.447], [8.482, 1.44, 3.53], [5.023, 9.609, 1.289], [0.189, 9.288, 3.176], [9.728, 0.923, 7.664], [5.634, 5.788, 4.013], [6.985, 4.279, 7.448], [4.974, 3.252, 8.984], [3.323, 8.143, 9.685], [2.318, 2.537, 4.522], [0.294, 0.459, 5.291], [2.713, 9.521, 7.696], [4.526, 1.522, 2.538], [0.3, 7.209, 1.037], [3.777, 1.4, 7.733]], "O": [[5.707, 3.612, 3.102], [9.266, 4.814, 1.429], [4.12, 3.652, 0.859], [0.924, 8.276, 8.95], [8.284, 7.998, 2.309], [0.679, 8.383, 5.402], [1.55, 9.568, 1.093], [9.435, 2.002, 1.54], [3.287, 0.253, 4.802], [9.694, 3.385, 5.076], [1.031, 1.476, 0.206], [7.875, 4.553, 4.065], [5.397, 9.402, 6.159], [2.221, 5.578, 1.496], [0.385, 5.664, 9.023], [2.669, 3.93, 9.345], [7.391, 4.494, 0.03], [6.135, 1.882, 7.37], [9.167, 0.655, 10.05], [4.55, 6.83, 1.519], [4.303, 4.262, 6.663], [0.125, 6.527, 3.439], [7.0, 5.515, 2.08], [0.822, 5.078, 5.925], [6.244, 8.041, 10.136], [4.919, 6.027, 8.442], [3.345, 0.833, 0.507], [6.099, 0.445, 4.397], [0.978, 3.845, 3.007], [2.471, 6.637, 7.144], [9.551, 3.144, 8.675], [6.884, 2.008, 1.757], [4.989, 9.828, 8.692], [6.602, 7.818, 7.58], [2.585, 7.839, 3.284]], "Si": [[10.305, 7.155, 9.684], [5.35, 4.569, 7.946], [3.165, 1.333, 3.594], [7.522, 1.055, 4.862], [7.469, 8.09, 8.975], [9.877, 7.776, 2.491], [4.801, 8.946, 10.079]], "Zr": [[4.362, 7.715, 7.364], [1.925, 6.878, 4.935], [4.126, 5.029, 2.228], [2.235, 1.12, 6.324], [6.301, 7.842, 2.064], [8.492, 4.839, 8.818], [0.173, 1.938, 3.557], [1.854, 4.894, 7.871], [2.525, 7.6, 1.326]]}}, "run_times": ["melt and quench on the learned potential PET-MAD-S 1.6 (with VASP's single points, to correct its pressure), 6 runs (97 to 102 atoms): 5,649 to 7,595 s each on 4 vCPUs (AMD EPYC).", "r²SCAN+rVV10 relaxation in VASP, 6 runs (97 to 102 atoms): 227 to 694 s each on 16 vCPUs (AMD EPYC, Intel Xeon).", "r²SCAN response to a field in VASP, 4 runs (97 to 99 atoms): 732 to 1,732 s each on 16 vCPUs (AMD EPYC, Intel Xeon).", "r²SCAN+rVV10 force constants in VASP, 4 runs (97 to 99 atoms): 582 to 762 s each on 16 vCPUs (AMD EPYC, Intel Xeon).", "r²SCAN+rVV10 elastic constants in VASP, 5 runs (97 to 99 atoms): 701 to 838 s each on 16 vCPUs (AMD EPYC, Intel Xeon).", "HSE06 levels in VASP, 4 runs (97 to 99 atoms): 148 to 256 s each on 16 vCPUs (AMD EPYC).", "r²SCAN optical spectrum in VASP, 4 runs (97 to 99 atoms): 397 to 701 s each on 16 vCPUs (AMD EPYC, Intel Xeon).", "r²SCAN+rVV10 elastic constants in VASP, with no result: 1,032 s on 16 vCPUs (AMD EPYC)."]}